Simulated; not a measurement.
{"formula": "SrInNbO5", "space_group": "C2/c", "property": "refractive index and optical absorption", "method": {"name": "r²SCAN by independent particles, moved to HSE06's gap, without excitons, local fields, phonons or spin–orbit coupling", "program": "dft", "known_error": "In our tests on 54 crystals with direct gaps over 1.2 eV, it missed the refractive index measured below the gap by 3% on average, while Abbe numbers were about a quarter too high, and absorption near the edge was often only half the measured."}, "notes": ["The onsets share the error of HSE06's gap. In our tests on 35 oxides of early transition metals to which it gave over 4 eV, HSE06's gap was always wider than the measured one, mostly an edge of absorption, by 1.0 eV on average.", "The remaining notes are on the crystal's structure and ground state.", "In a wide-gap oxide of Ti, V, Nb, Ta, Mo or W, the gap in r²SCAN is typically 0 to 15% below the measured edge of absorption, by our tests."], "values": {"refractive_index_at_long_wavelengths": 2.0, "electronic_permittivity": 4.0, "refractive_index_at_589_nm": 2.06, "refractive_index_at_589_nm_by_polarisation": {"along b": 2.03, "nearly perpendicular to the bc plane": 2.05, "at 6° from c": 2.09}, "birefringence_at_long_wavelengths": 0.043, "birefringence_at_589_nm": 0.055, "abbe_number": 25, "onset_of_direct_absorption_at_1_per_μm_eV": 4.61, "onset_above_band_gap_eV": 0.43, "onset_of_direct_absorption_at_10_per_μm_eV": 4.98, "direct_absorption_at_589_nm_per_μm": 0, "efficiency_of_an_ideal_solar_cell_0.5_μm_thick_by_direct_absorption_percent": 0.0}, "structure": {"cell": {"a": 7.104, "b": 9.598, "c": 7.69, "beta": 114.21}, "sites": [["Sr", "4e", 0, 0.3229, 0.25], ["In", "4e", 0, 0.6892, 0.25], ["Nb", "4a", 0, 0, 0], ["O", "4e", 0, 0.0514, 0.25], ["O", "8f", 0.0964, 0.1967, 0.5803], ["O", "8f", 0.2074, 0.4512, 0.9196]], "relaxed_in": "r²SCAN", "starting_structure": "a guess, made by putting other elements into a known structure and scaling its cell"}, "ground_state": {"method": "r²SCAN", "program": "dft", "energy_above_hull_meV_per_atom": 120, "magnetic_order": "none"}, "notes_on_the_results": {"notes": ["Every transition is moved up by 1.02 eV, which makes the least direct gap 4.20 eV, as in HSE06. The band gap in HSE06 is 4.18 eV, and without phonons nothing is absorbed between the two.", "The transition across r²SCAN's least direct gap, at Γ, is forbidden or nearly so: its Kane energy 2|p|²/m is under 0.01 eV. The first transition at that point whose mean Kane energy is 1 eV or more lies 0.38 eV higher.", "Direct absorption that is under 1 per μm, but can still matter in a thick piece, begins at the least direct gap of 4.20 eV.", "Some polarisation reaches 1 per μm at 4.57 eV, and at 4.71 eV all of them do, a spread of 0.14 eV. The first polarisation lies at 52° from c and the last along b, 90° apart.", "Up to 11 eV, the mean ε₂, smoothed by 0.1 eV, has a peak of 7.4 at 5.7 eV."]}, "run_times": {"this_property": ["HSE06 single point with band energies (16 atoms, 24 k-points, bands at 4 k-points): 18 s on 16 vCPUs (AMD EPYC).", "r²SCAN single point with independent-particle optics, 2 runs (16 atoms, 84 k-points): 24 s (1 k-point for the optics, 47 empty bands) and 6.0 min (71 empty bands, k·p interpolation between the k-points) on 4 vCPUs (AMD EPYC).", "Together these used 31 vCPU-minutes."]}}